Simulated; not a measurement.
{"formula": "Ca3Si8P14", "space_group": "P2_1/c", "property": "band gap", "method": {"name": "HSE06, without phonons or spin–orbit coupling, but for the values that name the coupling", "program": "dft", "known_error": "In our tests on 150 semiconductors to which it gave 1 to 4 eV, HSE06 missed the measured gap by 0.3 eV on average, and was up to about 1 eV too narrow in ionic ones."}, "notes": ["HSE06's band edges were sought on its k-mesh, at points where the ground state's bands lie at or near their edges, and where its own levels pointed to a narrower gap. So a place that symmetry doesn't fix is usually taken from those bands, and is only rough.", "Coordinates of k are in the reciprocal axes of the conventional cell."], "values": {"band_gap_eV": 1.52, "gap_type": "indirect", "valence_top_at": "Γ", "conduction_bottom_at": "zone-boundary point k = (0.5, 0.5, −0.5)", "least_direct_gap_eV": 1.94, "least_direct_gap_at": "near k = (0, 0, 0.4)", "band_gap_with_spin_orbit_eV": 1.52}, "structure": {"cell": {"a": 12.176, "b": 13.566, "c": 6.248, "beta": 90.85}, "sites": [["Ca", "2a", 0, 0, 0], ["Ca", "4e", 0.3322, 0.1542, 0.8254], ["Si", "4e", 0.0834, 0.1872, 0.4632], ["Si", "4e", 0.111, 0.6859, 0.0417], ["Si", "4e", 0.3476, 0.5467, 0.8833], ["Si", "4e", 0.3499, 0.6879, 0.3829], ["P", "4e", 0.141, 0.0537, 0.6422], ["P", "4e", 0.1458, 0.1786, 0.129], ["P", "4e", 0.1628, 0.5471, 0.8732], ["P", "4e", 0.167, 0.6736, 0.3871], ["P", "4e", 0.4088, 0.1031, 0.2876], ["P", "4e", 0.4174, 0.5535, 0.2241], ["P", "4e", 0.4244, 0.6795, 0.7165]], "relaxed_in": "r²SCAN", "starting_structure": "a calculated one from the Materials Project"}, "ground_state": {"method": "r²SCAN", "program": "dft", "energy_above_hull_meV_per_atom": 0, "band_gap_eV": 1.12, "magnetic_order": "none"}, "notes_on_the_results": {"notes": ["Spin–orbit coupling doesn't change the gap in r²SCAN on this structure, and so is taken not to change HSE06's."]}, "run_times": {"this_property": ["HSE06 single point with band energies (50 atoms, 6 k-points, bands at 4 k-points): 34 s on 32 vCPUs (AMD EPYC).", "r²SCAN+SOC single point with band energies (50 atoms, 12 k-points, with a search for the band edges over many further k-points): 51 s on 16 vCPUs (AMD EPYC).", "Together these used 32 vCPU-minutes.", "Of these, the runs added for a study of the band edges with spin–orbit coupling (methods run: r²SCAN+SOC) used 14 vCPU-minutes.", "A calculation may also rest on runs that weren't added for it."]}}